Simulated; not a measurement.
{"fragment": "BH3", "formula": "BH3", "covered_by": "B*, 11 in the cell, or 10.3 a nm²", "face": "Rh(211)", "about": "Part of a network of reactions for the thermal atomic layer deposition of Rh on itself. The slab was cut from the crystal at rev-vdW-DF2's lattice (a = 3.811 Å), and is 8.4 Å thick, with its lowest 50% of atoms held. It has (111) terraces three atoms wide, between (100) steps. In rev-vdW-DF2's tests of this slab with Cl, CO and an adatom, a finer k-mesh than the energies' moved an energy of adsorption by up to 0.02 eV (1.3%), a wider cell (where the site was the same) by 0.006 eV (0.4%), and more held layers by 0.03 eV (1.7%), where the percentages are of those energies' mean size. The clean slab has no moment in rev-vdW-DF2, but r²SCAN+rVV10 has a magnetic state that is 2 meV an atom lower, which isn't used.", "method": "Plane-wave PAW DFT in our DFT code. rev-vdW-DF2 made the structures and vibrations, from starts that learned potentials proposed, and r²SCAN+rVV10, optB88-vdW and RPBE are single points on those structures. optB88-vdW is close kin to rev-vdW-DF2, so their agreement shows little. RPBE has no dispersion, so it binds large fragments too weakly, to the slab and to each other. A star marks what is adsorbed. Energies are electronic, with no zero-point energy unless they say so. PET-MAD ran with D3 dispersion. The slab is Rh72, with its lowest 36 atoms held, in a cell of 1.07 nm² by 25 Å, with a dipole correction. Its k-mesh is 2×2 shifted for structures and 3×3 for energies, which are extrapolated from a Gaussian smearing of 0.2 eV. Each energy had a search for lower electronic states. rev-vdW-DF2's also tested for a magnet, and the other methods have spin only where it found one. In a bond or a structure the slab's atoms are marked (s) and the layer's (l), and z is from the slab's highest atom under the layer alone. Atoms count as bonded within 1.22 times the sum of their covalent radii plus 0.1 Å, and hollows of different stacking aren't told apart. Wavenumbers are with the slab held still, so by the reduced mass the stretch of a bond to one of its atoms is too low, by up to about half where that atom is much the lighter. The layer is held still too, so the stretch of a heavy atom's bond to one of its light atoms can be several times too low. The layer serves as the surface. Its atoms stay near their places in the lowest arrangement found in which all touch the slab, and none of the slab's moves by over about 1.8 Å. Each energy is taken against that layer alone. Whatever the equation names is added to the whole layer. Whether such a layer would form, or last at a process's temperature, isn't tested here.", "the_layer_alone_in_rev-vdW-DF2": {"copies_by_their_bonds": {"B to 5 Rh": 11}, "copies_under_a_slab_atom": 5, "it_rebuilds_the_face": "It moves atoms of the slab by up to about 1.4 Å."}, "known_errors": ["Against 9 binding energies of H, O and small molecules on Ru, Rh and Ir, derived from measurements, the mean absolute error was 0.33 eV (29% of the mean size) in rev-vdW-DF2, 0.49 (43%) in r²SCAN+rVV10, 0.33 (29%) in optB88-vdW and 0.29 (25%) in RPBE. In rev-vdW-DF2, all of them were too strong. RPBE's error is mostly that of NH₃ and two alkanes, which it binds too weakly or not at all. In rev-vdW-DF2, 7 differences between them of over 0.2 eV (0.61 on average) were 25% off, and 100% had the right sign. So rev-vdW-DF2 missed our pass mark (0.2 eV and 25%, with differences under 50% off and 85% right in sign). Trends between faces are barely tested. No measured case had a halogen, a precursor or a large ligand, or was on Mo or a compound.", "That check is of clean faces. Among spectators only two values were checked, water's binding among O on Ru and CO's barrier to burning among O on Rh (with 0.44 of a layer, against the measured 0.5), and the mean absolute error was 0.18 eV (20% of the mean size) in rev-vdW-DF2, 0.33 (37%) in r²SCAN+rVV10, 0.18 (21%) in optB88-vdW and 0.27 (30%) in RPBE. These are too few for a pass.", "A lower arrangement may exist. A fragment that is no step's reactant has seldom had such a start.", "Of 161 random states and tops on covered faces, a search twice as long from another seed found one lower by over 0.1 eV for 29 (18%), by 1.12 eV at most, and only a higher one for 25. It found one for 1 of the 2 that had none.", "In 14 random cases with no spin in the narrower cells, VASP's r²SCAN+rVV10 gave the saddles' heights over their two ends within 0.008 eV of this program's on average (1.0% of their mean size), and 0.04 eV at worst."], "search": "The learned potential PET-MAD relaxed 32 starts, and then 16 changes to the lowest. Another learned potential relaxed the lowest again, with more starts. DFT relaxed 4 of the proposed structures.", "reaction": "BH3(g) → BH3*", "its_energy_eV": {"covered": {"rev-vdW-DF2": -2.63, "r²SCAN+rVV10": -2.94, "optB88-vdW": -2.4, "RPBE": -1.95, "range": "0.99 eV, 40% of their mean size (0.54 eV without RPBE)", "signs": "agree"}, "clean": {"rev-vdW-DF2": -2.74, "r²SCAN+rVV10": -3.06, "optB88-vdW": -2.51, "RPBE": -2.15}}, "rise_from_the_clean_face_eV": {"rev-vdW-DF2": 0.11, "r²SCAN+rVV10": 0.12, "optB88-vdW": 0.12, "RPBE": 0.2, "range": "0.09 eV, 65% of their mean size (0.01 eV without RPBE)", "signs": "agree"}, "in_rev-vdW-DF2": {"bonded": "B to 3 Rh; H to 1 Rh (×3)", "bonded_on_the_clean_face": "B to 3 Rh; H to 1 Rh (×3)", "bonds_to_the_slab_Å": {"B1–Rh(s)": [2.12, 2.12, 2.16], "H2–Rh(s)": [1.8], "H3–Rh(s)": [1.8], "H4–Rh(s)": [1.89]}, "own_bonds_Å": {"B1–H2": 1.32, "B1–H3": 1.32, "B1–H4": 1.28}, "bader_charge_e": -0.13, "bader_charges_e": {"B1": 1.05, "H2": -0.37, "H3": -0.37, "H4": -0.44}, "work_function_eV": {"the_layer_alone": 5.19, "with_it": 5.05}, "wavenumbers_cm-1": "356 375 457 480 637 638 847 900 1185 1778 1815 2012", "structure_Å": "B1 0.00 0.00 0.65; H2 0.34 -1.27 0.79; H3 -1.31 0.08 0.79; H4 0.64 0.79 1.43; Rh(s) 0.77 -1.16 -0.95; Rh(s) -1.29 0.53 -0.95; Rh(s) 1.26 1.54 -0.19"}, "run_times": ["a search for a fragment's layers with the learned potential PET-MAD (97 atoms): 4,499 s on 16 vCPUs (AMD EPYC).", "anneals by molecular dynamics, and relaxations with a learned potential, and not DFT (83 atoms): 64 s on one shared H100.", "relaxations with a learned potential, and not DFT, 2 runs (83 to 87 atoms): 1 to 5 s each on one shared H100.", "rev-vdW-DF2 relaxation of a slab in our DFT code, 8 runs (83 to 87 atoms): 90 to 276 s each on 16 vCPUs (AMD EPYC, Intel Xeon).", "rev-vdW-DF2 single point on a slab in our DFT code, with a search for lower electronic states, 3 runs (83 to 87 atoms): 66 to 535 s each on 16 vCPUs (AMD EPYC, Intel Xeon).", "a search for a fragment's poses with the learned potential PET-MAD (87 atoms): 188 s on 16 vCPUs (Intel Xeon).", "r²SCAN+rVV10 single point on a slab in our DFT code, with a search for lower electronic states, 2 runs (83 to 87 atoms): 182 to 211 s each on 16 vCPUs (AMD EPYC).", "optB88-vdW single point on a slab in our DFT code, with a search for lower electronic states, 2 runs (83 to 87 atoms): 62 to 74 s each on 16 vCPUs (AMD EPYC).", "RPBE single point on a slab in our DFT code, with a search for lower electronic states, 2 runs (83 to 87 atoms): 41 to 69 s each on 16 vCPUs (AMD EPYC).", "rev-vdW-DF2 force constants of an adsorbate by finite differences in our DFT code (87 atoms): 451 s on 16 vCPUs (AMD EPYC)."]}